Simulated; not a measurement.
{"formula": "(C2H6OS)(CHBr3)", "space_group": "Cc", "property": "band gap", "method": {"name": "HSE06, without phonons or spin–orbit coupling, but for the values that name the coupling", "program": "dft", "known_error": "In our tests on crystals of molecules or rare-gas atoms, HSE06's gap was 2 to 4.6 eV narrower than our G₀W₀'s and 3.8 narrower than one measured band gap, though 0.3 above one edge of absorption."}, "notes": ["HSE06's band edges were sought on its k-mesh, at points where the ground state's bands lie at or near their edges, and where its own levels pointed to a narrower gap. So a place that symmetry doesn't fix is usually taken from those bands, and is only rough.", "Coordinates of k are in the reciprocal axes of the conventional cell."], "structure": {"cell": {"a": 7.989, "b": 9.495, "c": 11.307, "beta": 94.44}, "sites": [["C", "4a", 0, 0.0252, 0], ["C", "4a", 0.0113, 0.3519, 0.7683], ["C", "4a", 0.374, 0.1077, 0.7364], ["H", "4a", 0.0359, 0.3653, 0.6754], ["H", "4a", 0.1068, 0.2865, 0.8147], ["H", "4a", 0.2499, 0.0609, 0.7411], ["H", "4a", 0.3728, 0.2184, 0.7612], ["H", "4a", 0.3876, 0.1944, 0.2761], ["H", "4a", 0.4127, 0.438, 0.428], ["H", "4a", 0.4174, 0.0956, 0.6479], ["O", "4a", 0.1891, 0.4178, 0.3251], ["S", "4a", 0.018, 0.4804, 0.3416], ["Br", "4a", 0.1085, 0.1423, 0.4436], ["Br", "4a", 0.1588, 0.1751, 0.0423], ["Br", "4a", 0.3676, 0.4819, 0.1321]], "relaxed_in": "r²SCAN+rVV10", "starting_structure": "a measured one from the Crystallography Open Database"}, "values": {"band_gap_eV": 4.48, "gap_type": "indirect", "valence_top_at": "Γ", "conduction_bottom_at": "near k = (0.68, 0.04, −0.25)", "least_direct_gap_eV": 4.57, "least_direct_gap_at": "zone-boundary point k = (0, 1, 0)", "band_gap_with_spin_orbit_eV": 4.47}, "ground_state": {"method": "r²SCAN+rVV10", "program": "dft", "energy_above_hull_meV_per_atom": 209, "band_gap_eV": 3.34, "magnetic_order": "none"}, "notes_on_the_results": {"notes": ["The gap with spin–orbit coupling is HSE06's, less the 0.01 eV that the coupling takes from the gap in r²SCAN on this structure.", "The remaining notes are on the crystal's structure and ground state.", "Its volume ends 8% smaller and its cell's c ends 6% shorter than in the measured structure from which it began. The calculation leaves out thermal and zero-point expansion."]}, "run_times": {"this_property": ["HSE06 single point with band energies (30 atoms, 16 k-points, bands at 4 k-points): 24 s on 16 vCPUs (AMD EPYC).", "r²SCAN single point (30 atoms, 24 k-points): 15 s on 4 vCPUs (AMD EPYC).", "r²SCAN single point (30 atoms, 96 k-points): 12 s on 16 vCPUs (AMD EPYC).", "r²SCAN single point with band energies, 3 runs (30 atoms, 24 k-points): from 8 s (bands at 15 k-points) to 24 s (bands at 79 k-points) on 16 vCPUs (AMD EPYC), summing to 48 s.", "r²SCAN+SOC single point with band energies (30 atoms, 24 k-points, with a search for the band edges over many further k-points): 82 s on 16 vCPUs (AMD EPYC).", "Together these used 45 vCPU-minutes.", "Of these, the runs added for a study of the band edges with spin–orbit coupling (methods run: r²SCAN, r²SCAN+SOC) used 39 vCPU-minutes.", "A calculation may also rest on runs that weren't added for it."]}}